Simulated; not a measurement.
{"formula": "CaTaRu2", "space_group": "P4/mmm", "property": "electric field gradients and quadrupole couplings", "method": {"name": "r²SCAN", "program": "dft", "known_error": "In our tests on 74 crystals, 83 quadrupole couplings of various elements lay typically 10% from the measured ones, and within 25% four times in five, though small ones can be far off."}, "notes": ["The gradients are for atoms at rest. Vzz is the tensor's principal value of largest size. A coupling is the size of eQVzz/h, for the isotope's tabulated quadrupole moment Q (Stone, IAEA, INDC(NDS)-0833, 2021).", "Spin–orbit coupling is left out, which can move the gradients at and beside Ta. In our tests it moved some heavy elements' by next to nothing, and Bi's in Bi₂Se₃ by over half."], "caution": "Some of these results are doubtful; see the notes after them.", "structure": {"cell": {"a": 3.186, "c": 6.901}, "sites": [["Ca", "1a", 0, 0, 0], ["Ta", "1b", 0, 0, 0.5], ["Ru", "2h", 0.5, 0.5, 0.2898]], "relaxed_in": "r²SCAN", "starting_structure": "a calculated one from the Alexandria database"}, "values": {"sites": {"Ca": {"Vzz_1e21_V_per_m2": -1.57, "asymmetry": 0.0, "Vzz_axis": "along c", "isotope": "43Ca", "quadrupole_coupling_size_MHz": 1.55, "highest_NQR_line_MHz": 0.332}, "Ta": {"Vzz_1e21_V_per_m2": 5.66, "asymmetry": 0.0, "isotope": "181Ta", "quadrupole_coupling_size_MHz": 434, "highest_NQR_line_MHz": 92.9}, "Ru": {"Vzz_1e21_V_per_m2": 2.69, "asymmetry": 0.0, "isotope": "101Ru", "quadrupole_coupling_size_MHz": 29.9, "highest_NQR_line_MHz": 8.98}}}, "ground_state": {"method": "r²SCAN", "program": "dft", "energy_above_hull_meV_per_atom": 56, "magnetic_order": "none"}, "notes_on_the_results": {"notes": ["At Ta and Ru, a coarser mesh of k-points may change the gradient by up to a quarter, or by 0.04 × 10²¹ V/m² where it is small."]}, "run_times": {"this_property": ["r²SCAN single point with electric field gradients (4 atoms, 13,750 k-points): 11 s on 16 vCPUs (AMD EPYC).", "r²SCAN single point with electric field gradients (4 atoms, 5,408 k-points): 19 s on 4 vCPUs (AMD EPYC).", "Together these used 4.2 vCPU-minutes."]}}